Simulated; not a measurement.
{"formula": "MnAg5Au6", "space_group": "Immm", "property": "orbital make-up of the electronic states", "method": {"name": "r²SCAN, with Löwdin's projections of the states", "program": "our DFT code", "known_error": "In our tests on 61 crystals, our DFT code and VASP agreed within 0.05 eV on a centre and 1 point on a share nine times in ten, but another choice of orbitals often changes a share by 10 to 60% of itself, and typically moves a centre by 0.1 eV, or by 0.3 for an early metal's d and 0.7 for a metal's p."}, "notes": ["Our DFT code projects the states on free atoms' orbitals, made orthogonal by Löwdin's method, and our own script averages over energy, so counts and shares are approximate.", "A shell's centre is the mean energy of the middle 80% of its filled states, over all its element's atoms, and its marks are the means around their 10% and 90% points. Its count includes its share of the bonds, so a formally empty shell has one too.", "Energies are from the Fermi level, and states are counted down to −12 eV. A shell may have gaps between its marks, so its centre is a mean and needn't be a level. Weight in a distant band can pull a mark far out, and the centre too.", "Densities of states are of both spins, and are converged to about 5%, except beside narrow peaks and in dips. Those at the Fermi level are averaged over about 0.1 eV, so beside a steep edge they take in its tail.", "These states are calculated without spin–orbit coupling, which would split Au 5d.", "The remaining notes are on the crystal's structure and ground state.", "A non-collinear magnetic order, of which none was calculated, may be lower.", "r²SCAN can give a metal moments that are too large, or that the real one lacks, and can choose the wrong order."], "caution": "Some of these results are doubtful; see the notes after them.", "structure": {"cell": {"a": 4.123, "b": 8.151, "c": 12.309}, "sites": [["Mn", "2a", 0, 0, 0], ["Ag", "2d", 0.5, 0, 0.5], ["Ag", "4i", 0, 0, 0.3369], ["Ag", "4j", 0.5, 0, 0.1708], ["Au", "4h", 0, 0.2615, 0.5], ["Au", "8l", 0, 0.2446, 0.1646]], "relaxed_in": "r²SCAN", "starting_structure": "a calculated one from the Alexandria database"}, "values": {"filled_shells": {"Mn 3d": {"electrons_per_atom": 5.4, "centre_eV": -3.68, "lower_mark_eV": -5.6, "upper_mark_eV": -2.2}, "Ag 4d": {"electrons_per_atom": 9.9, "centre_eV": -4.71, "lower_mark_eV": -6.3, "upper_mark_eV": -3.0}, "Au 5d": {"electrons_per_atom": 9.8, "centre_eV": -4.5, "lower_mark_eV": -6.3, "upper_mark_eV": -2.8}}, "states_at_the_fermi_level_per_eV_per_atom": 0.3, "mean_states_per_eV_per_atom_in_ranges_from_the_fermi_level": {"−1.5 to 0 eV": 0.26, "−0.3 to 0 eV": 0.29, "0 to 0.3 eV": 0.28, "0 to 1.5 eV": 0.33}, "shares_at_the_fermi_level_percent": {"Au 5d": 15, "Mn 3d": 8, "Ag 4d": 6, "the rest": 71}, "states_at_the_fermi_level_per_eV_per_atom_of_its_element": {"Mn 3d": 0.3, "Ag 4d": 0.042, "Au 5d": 0.088}}, "ground_state": {"method": "r²SCAN", "program": "our DFT code", "energy_above_hull_meV_per_atom": 16, "magnetic_order": "antiferromagnetic"}, "notes_on_the_results": {"notes": ["Within 1.5 eV of the Fermi level the density of states, per eV and atom and averaged over about 0.1 eV, is highest (0.47) at the upper end of that range. Within 1.5 eV of the Fermi level it is lowest (0.23) at −0.70 eV.", "The rest of the states lies in shells that aren't named, such as most elements' outer s, or in no orbital, as between the atoms. At the Fermi level it is so large that the named shells are a poor description. Most metals' empty p shells aren't projected on, so their neighbours' counts and shares take in part of that weight."]}, "run_times": {"this_property": ["Our DFT code, r²SCAN single point with density of states (24 atoms, 9×9×9 k-mesh, 17×17×17 k-mesh for the density of states, spin-polarised): 34 min on 16 vCPUs (AMD EPYC)."]}}